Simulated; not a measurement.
{"material": "AlN with Mg on 25% of the cation sites and Ta on 12.5% of the cation sites, as a (0001) film at 0% biaxial strain", "wanted": "its permittivity, stiffness and piezoelectric constants", "series": ["AlN with 2n Mg on cation sites and n Ta on cation sites, in a cell of 48 formula units, as a film at 0% strain: the number n changes", "AlN with 12 Mg on cation sites and 6 Ta on cation sites, in a cell of 48 formula units, as a film: the strain changes"], "method": "Plane-wave PAW DFT in our DFT code, at 0 K, in a neutral periodic cell of 48 formula units, Al30Mg12Ta6N48, with a smooth cutoff centred at 570 eV (510 in HSE06). Structures were searched with the learned potential PET-MAD, and relaxed on the forces of r²SCAN+rVV10. The cations are in one fixed quasi-random arrangement. The film is a bulk cell with no surfaces, whose plane is held at this strain from the same composition's stress-free wurtzite phase (positive is tensile). Its height is free. Values in r²SCAN, PBEsol and LDA are each relaxed again in that functional, on its own lattice. Gaps are between the last filled and the first empty level on four k-points that include Γ, after a search for lower electronic states, and HSE06's are on the r²SCAN+rVV10 structures. Optical permittivities and Born charges are by perturbation theory, on k-points that our DFT code refines. The ions' harmonic response, the stiffness and the Berry phases are by finite differences on the k-point (¼, ¼, ¼).", "definitions": "Permittivities are relative and at fixed strain, stiffnesses are at fixed field, and piezoelectric constants are the proper ones. All are those of one domain, with no part from moving walls, hopping defects or a change of phase. Axis 3 is c, from a cation to the anion that it bonds along c, and the tensors are averaged about it. d33f = e33/C33 and e31f = e31 − e33·C13/C33 are a clamped film's, kt² = e33²/(e33² + ε₀·ε33·C33), and the sound speed is the longitudinal one at open circuit. Stiffnesses are the slopes of the stress in the strained state, and C13 is that of σ3. The effective polar frequency is that at which one vibration with all the Born charges' strength would give the ions' part of the permittivity. The shifts are means along axis 3, for a field or a strain along it, and linearity is tested only there. Coordinations are Hoppe's effective ones.", "known_errors": ["Mean errors of r²SCAN+rVV10 against measurements at room temperature, with marks that were set beforehand: undoped wurtzites' stiffness, 5% on 15 values (mark 10%); undoped wurtzites' piezoelectric constants, 17% on 6 values (mark 20%); undoped wurtzites' static permittivity, 8% on 5 values (mark 15%); AlScN's stiffness, 5% on 14 values (mark 10%) and 8% on 6 changes with doping (mark 50%); AlScN's piezoelectric constants e, 10% on 11 values (mark 20%) and 22% on 2 changes with doping (mark 50%); AlScN's piezoelectric constants d, 13% on 7 values (mark 30%); d33 in wurtzite alloys other than AlScN, 57% on 4 values (mark 30%), which misses; their gain in d33, 37% on 6 changes with doping (mark 50%); AlN alloys' coupling, 36% on 7 values (mark 30%) and 65% on 2 changes with doping (mark 50%), which misses; AlN alloys' sound speed, 6% on 5 values (mark 7%) and 20% on 3 changes with doping (mark 50%); AlN alloys' static permittivity, 19% on 8 values (mark 20%); wurtzites' optical permittivity, 12% on 11 values (mark 10%) and 37% on 5 changes with doping (mark 50%), which misses.", "For AlN and its alloys alone, the sizes were off by these amounts: static permittivity −35 to +15% (9 values); constants e −13 to +24% (14 values); constants d −22 to +28% (9 values); coupling −4 to +94% (7 values); stiffness −16 to +14% (19 values); optical permittivity −6 to −3% (3 values).", "Most alloys' measured values are films' or resonators', and laboratories differ by up to about half, so that error may not all be the method's. Strained films, GaN's piezoelectric constants and hosts other than AlN, GaN and ZnO weren't checked against measurements.", "Against denser k-meshes, in three alloys, the semilocal permittivities, stiffnesses and e33 moved by 0.2% at most, and the shears' e by under 2%.", "In 8 polar cells VASP, along our DFT code's patterns of shifts, differed on average by 12.6% in the ions' part of ε33, 1.2% in e33 and 0.3% in C33.", "In 12 nitride alloys, the standard deviation between two or three quasi-random arrangements was 0 to 8% in e33, 1 to 12% in d33f and 0 to 5% in ε33."], "phases": {"wurtzite": {"static_permittivity_33": {"r²SCAN+rVV10": 11.2, "r²SCAN": 11.18, "PBEsol": 12.12, "LDA": 11.97}, "static_permittivity_11": {"r²SCAN+rVV10": 8.86, "r²SCAN": 8.89, "PBEsol": 9.48, "LDA": 9.27}, "optical_permittivity_33": {"r²SCAN+rVV10": 5.1, "r²SCAN": 5.07, "PBEsol": 5.63, "LDA": 5.57}, "optical_permittivity_11": {"r²SCAN+rVV10": 4.75, "r²SCAN": 4.73, "PBEsol": 5.19, "LDA": 5.13}, "e33_C_per_m2": {"r²SCAN+rVV10": 2.05, "r²SCAN": 1.96, "PBEsol": 2.15, "LDA": 2.31}, "e31_C_per_m2": {"r²SCAN+rVV10": -0.56, "r²SCAN": -0.53, "PBEsol": -0.59, "LDA": -0.62}, "e15_C_per_m2": {"r²SCAN+rVV10": -0.27, "r²SCAN": -0.25, "PBEsol": -0.29, "LDA": -0.31}, "d33f_pm_per_V": {"r²SCAN+rVV10": 8.82, "r²SCAN": 8.34, "PBEsol": 10.28, "LDA": 10.72}, "e31f_C_per_m2": {"r²SCAN+rVV10": -1.55, "r²SCAN": -1.45, "PBEsol": -1.72, "LDA": -1.89}, "thickness_coupling_kt2_percent": {"r²SCAN+rVV10": 15.4, "r²SCAN": 14.2, "PBEsol": 17.1, "LDA": 19.0}, "C33_GPa": {"r²SCAN+rVV10": 233, "r²SCAN": 234, "PBEsol": 210, "LDA": 216}, "C11_GPa": {"r²SCAN+rVV10": 308, "r²SCAN": 307, "PBEsol": 286, "LDA": 301}, "C12_GPa": {"r²SCAN+rVV10": 130, "r²SCAN": 127, "PBEsol": 126, "LDA": 135}, "C13_GPa": {"r²SCAN+rVV10": 113, "r²SCAN": 109, "PBEsol": 110, "LDA": 118}, "C44_GPa": {"r²SCAN+rVV10": 95, "r²SCAN": 95, "PBEsol": 86, "LDA": 90}, "sound_speed_along_c_km_per_s": {"r²SCAN+rVV10": 7.94, "r²SCAN": 7.93, "PBEsol": 7.63, "LDA": 7.73}, "gap_eV": {"r²SCAN+rVV10": 1.91, "r²SCAN": 1.92, "PBEsol": 1.62, "LDA": 1.59, "HSE06": 2.75}, "lattice_constants_A": {"r²SCAN+rVV10": [3.218, 5.051], "r²SCAN": [3.221, 5.063], "PBEsol": [3.226, 5.053], "LDA": [3.201, 5.002]}, "what_explains_them_in_r²SCAN+rVV10": {"c_over_a": 1.57, "mean_u": 0.3865, "least_and_most_buckling_of_a_column_A": [0.4, 0.7], "volume_per_cation_site_A3": 22.64, "density_g_per_cm3": 4.369, "by_element": {"Al": {"coordination": 3.9, "bond_A": 1.897, "bader_charge_e": 2.49, "born_charge_11_33_e": [2.63, 2.73], "shift_against_N_pm_per_MV_per_cm": 0.25, "shift_against_N_pm_per_percent_of_strain": 0.98}, "Ta": {"coordination": 3.9, "bond_A": 1.947, "bader_charge_e": 2.51, "born_charge_11_33_e": [3.75, 4.47], "shift_against_N_pm_per_MV_per_cm": 0.3, "shift_against_N_pm_per_percent_of_strain": 1.95}, "Mg": {"coordination": 3.9, "bond_A": 2.042, "bader_charge_e": 1.7, "born_charge_11_33_e": [1.82, 2.03], "shift_against_N_pm_per_MV_per_cm": 0.29, "shift_against_N_pm_per_percent_of_strain": 1.42}, "N": {"coordination": 3.8, "bond_A": 1.932, "bader_charge_e": -2.3, "born_charge_11_33_e": [-2.57, -2.77]}}, "mean_stress_in_the_plane_GPa": 0.0, "effective_polar_frequency_11_33_per_cm": [611, 537], "ions'_part_of_the_permittivity_33": {"linear": 6.1, "between fields of ±1 MV/cm": 6.09}, "with_the_ions_clamped": {"e33_C_per_m2": -0.46, "C33_GPa": 403}, "ions'_part_of_e33_C_per_m2": {"linear": 2.51, "between strains of ±0.5%": 2.51}}}}, "changes": {"from": "AlN with Mg on 25% of the cation sites and Ta on 12.5% of the cation sites, stress-free", "the wurtzite phase's static permittivity along c": {"r²SCAN+rVV10": 0.0, "r²SCAN": 0.0, "PBEsol": 0.0, "LDA": 0.0, "methods_agree_on_the_sign": "too close to tell"}, "the wurtzite phase's e33, in C/m²": {"r²SCAN+rVV10": 0.0, "r²SCAN": 0.01, "PBEsol": 0.0, "LDA": 0.0, "methods_agree_on_the_sign": "too close to tell"}, "the wurtzite phase's d33 with its plane clamped, in pm/V": {"r²SCAN+rVV10": 0.0, "r²SCAN": 0.01, "PBEsol": 0.01, "LDA": 0.02, "methods_agree_on_the_sign": "too close to tell"}, "the wurtzite phase's thickness coupling kt², in %": {"r²SCAN+rVV10": 0.0, "r²SCAN": 0.1, "PBEsol": 0.0, "LDA": 0.1, "methods_agree_on_the_sign": "too close to tell"}, "the wurtzite phase's C33, in GPa": {"r²SCAN+rVV10": 0, "r²SCAN": -1, "PBEsol": 0, "LDA": 0, "methods_agree_on_the_sign": "too close to tell"}}, "r²SCAN+rVV10_structure_of_the_wurtzite_phase": {"cell_A": [[9.653, 0.0, 0.0], [0.0, 11.146, 0.0], [0.0, 0.0, 10.101]], "fractional_positions": {"Al": "0.9969 0.0021 0.9889; 0.1669 0.2506 0.9927; 0.9912 0.0019 0.5052; 0.1648 0.2564 0.5004; 0.9924 0.1677 0.7548; 0.1571 0.4200 0.7566; 0.9958 0.6637 0.2497; 0.1681 0.9241 0.2480; 0.9952 0.4890 0.5031; 0.9856 0.6606 0.7517; 0.1599 0.9265 0.7599; 0.3385 0.1670 0.2602; 0.5061 0.4083 0.2547; 0.5061 0.2506 0.4925; 0.3367 0.4891 0.9985; 0.5100 0.7520 0.9902; 0.5050 0.9285 0.2601; 0.5063 0.9166 0.7563; 0.8259 0.2503 0.9893; 0.6634 0.1617 0.2543; 0.6673 0.0005 0.5015; 0.8281 0.2522 0.5051; 0.6725 0.1624 0.7527; 0.8312 0.4164 0.7522; 0.6645 0.4958 0.9930; 0.8284 0.9199 0.2551; 0.6747 0.4927 0.5054; 0.8300 0.7542 0.5040; 0.6738 0.6622 0.7590; 0.8326 0.9189 0.7540", "Ta": "0.9991 0.1653 0.2430; 0.1619 0.7526 0.4893; 0.3328 0.1656 0.7411; 0.3323 0.6662 0.2363; 0.3289 0.6688 0.7644; 0.6742 0.6649 0.2422", "Mg": "0.1611 0.4170 0.2512; 0.9979 0.5004 0.9991; 0.1533 0.7584 0.9991; 0.3368 0.9988 0.0021; 0.5059 0.2516 0.0016; 0.3387 0.0026 0.4903; 0.5082 0.4166 0.7537; 0.3344 0.4881 0.4988; 0.5109 0.7510 0.5031; 0.6697 0.0006 0.9978; 0.8369 0.4161 0.2496; 0.8420 0.7535 0.9885", "N": "0.9982 0.9958 0.1913; 0.1716 0.2367 0.1843; 0.9982 0.1651 0.4392; 0.1536 0.4122 0.4520; 0.9996 0.0050 0.6897; 0.1571 0.2520 0.6918; 0.9997 0.1712 0.9446; 0.1774 0.4094 0.9411; 0.9992 0.5131 0.1986; 0.1605 0.7560 0.2120; 0.9933 0.6663 0.4472; 0.1484 0.9178 0.4379; 0.9969 0.4989 0.6921; 0.1630 0.7586 0.6847; 0.0056 0.6644 0.9248; 0.1576 0.9279 0.9398; 0.3343 0.0013 0.2138; 0.5010 0.2456 0.2091; 0.3299 0.1825 0.4485; 0.5168 0.4134 0.4417; 0.3328 0.9931 0.6998; 0.5060 0.2388 0.6836; 0.3259 0.1723 0.9272; 0.5000 0.4252 0.9522; 0.3455 0.4996 0.1938; 0.5026 0.7578 0.1910; 0.3308 0.6691 0.4294; 0.5143 0.9185 0.4414; 0.3194 0.5095 0.7041; 0.5007 0.7431 0.7068; 0.3401 0.6626 0.9586; 0.5012 0.9053 0.9367; 0.6690 0.9999 0.2047; 0.8295 0.2378 0.1850; 0.6722 0.1652 0.4443; 0.8333 0.4112 0.4531; 0.6677 0.9976 0.6904; 0.8346 0.2484 0.6914; 0.6740 0.1699 0.9321; 0.8215 0.4105 0.9384; 0.6582 0.5015 0.1881; 0.8399 0.7562 0.2027; 0.6818 0.6577 0.4333; 0.8351 0.9170 0.4448; 0.6795 0.5080 0.6894; 0.8290 0.7528 0.6898; 0.6629 0.6605 0.9472; 0.8443 0.9245 0.9334"}}, "run_times": ["one phase's search with PET-MAD, and its r²SCAN+rVV10 relaxations in our DFT code, 2 runs (96 atoms): 169 to 267 s each on 8 vCPUs (AMD EPYC).", "one phase's r²SCAN+rVV10 relaxations in our DFT code as a clamped film, with starts and steps from PET-MAD (96 atoms): 194 s on 8 vCPUs (Intel Xeon).", "r²SCAN+rVV10 relaxations and responses to fields and strains, for 1 phase, in our DFT code (96 atoms): 1,577 s on 16 vCPUs (AMD EPYC 9755).", "the phases relaxed again in r²SCAN, in our DFT code, with steps from PET-MAD (96 atoms): 106 s on 8 vCPUs (AMD EPYC).", "r²SCAN relaxations and responses to fields and strains, for 1 phase, in our DFT code (96 atoms): 524 s on 16 vCPUs (AMD EPYC).", "the phases relaxed again in PBEsol, in our DFT code, with steps from PET-MAD (96 atoms): 81 s on 8 vCPUs (AMD EPYC).", "PBEsol relaxations and responses to fields and strains, for 1 phase, in our DFT code (96 atoms): 493 s on 16 vCPUs (AMD EPYC).", "the phases relaxed again in LDA, in our DFT code, with steps from PET-MAD (96 atoms): 104 s on 8 vCPUs (Intel Xeon).", "LDA relaxations and responses to fields and strains, for 1 phase, in our DFT code (96 atoms): 658 s on 16 vCPUs (Intel Xeon).", "HSE06 single points in our DFT code, with a search for lower electronic states (96 atoms): 202 s on 16 vCPUs (Intel Xeon)."]}